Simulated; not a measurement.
{"formula": "Sn3N4", "space_group": "Fd-3m", "property": "phonon spectrum", "method": {"name": "harmonic phonons by finite displacements in r²SCAN", "program": "The DFT code for the forces and phonopy 4.13 for the interpolation, with our own scripts for the force constants and sums", "known_error": "In our tests of r²SCAN on insulators without moments, the highest optical frequency at Γ, without any longitudinal shift, was typically 1.3% from the measured one (91 crystals) and the entropy at 298 K 1.2% (62), with nine in ten within about 6 and 4%, but one soft polar mode was 30% too low."}, "notes": ["The force constants are from frozen waves at 3 distinct wavevectors, on a superlattice that is at least 12 Å across.", "The LO–TO splitting is from Born charges and ε∞ found by perturbation theory with r²SCAN.", "The sums over the modes are given whether or not the crystal survives to each temperature, and leave out anharmonicity and thermal expansion.", "An instability between the calculated wavevectors could be missed, as could a weak one to a uniform strain.", "The Debye temperature is that of a Debye spectrum with the same mean frequency, and can lie far from the usual one, which rests on the sound waves.", "The dispersion's lines are in the reciprocal axes of the conventional cell, and run from Γ up to the wave that doubles the primitive cell. A point with * is interpolated, which is least sure for the lowest branches, and can make a real mode imaginary. At ζ = 0 the longitudinal modes have their shift for that direction.", "The values leave out spin–orbit coupling."], "structure": {"origin_choice": 2, "cell": {"a": 9.037}, "sites": [["Sn", "8a", 0.125, 0.125, 0.125], ["Sn", "16d", 0.5, 0.5, 0.5], ["N", "32e", 0.259, 0.259, 0.259]], "relaxed_in": "r²SCAN", "starting_structure": "a calculated one from the Materials Project"}, "values": {"has_imaginary_modes": false, "highest_frequency_cm-1": 741, "optical_frequencies_at_gamma_cm-1": [106, 106, 106, 157, 157, 157, 174, 174, 174, 182, 182, 288, 288, 288, 333, 405, 405, 405, 416, 416, 419, 419, 419, 470, 470, 470, 522, 522, 522, 570, 570, 599, 599, 599, 621, 621, 621, 720, 740], "frequencies_at_zone_boundary_cm-1": {"L": [87, 87, 104, 107, 107, 144, 144, 154, 172, 172, 184, 204, 210, 210, 225, 252, 252, 298, 412, 412, 424, 424, 441, 445, 480, 480, 483, 483, 548, 549, 549, 549, 549, 554, 608, 608, 608, 608, 668, 690, 725, 740], "X": [106, 106, 115, 115, 153, 153, 155, 155, 158, 158, 192, 192, 201, 201, 232, 232, 264, 264, 412, 412, 437, 437, 461, 461, 469, 469, 515, 515, 532, 532, 562, 562, 571, 571, 599, 599, 605, 605, 683, 683, 731, 731]}, "dispersion_cm-1": {"(ζ, 0, 0)": {"ζ = 0": [0, 0, 0, 106, 106, 106, 157, 157, 158, 174, 174, 174, 182, 182, 288, 288, 288, 333, 405, 405, 405, 416, 416, 419, 419, 470, 470, 470, 518, 522, 522, 522, 570, 570, 599, 599, 621, 621, 621, 704, 720, 740], "ζ = 1/2*": [73, 73, 111, 111, 112, 124, 144, 164, 164, 168, 174, 174, 174, 209, 266, 266, 268, 309, 408, 414, 422, 422, 439, 439, 454, 471, 471, 491, 534, 535, 537, 537, 561, 570, 602, 602, 617, 617, 644, 696, 723, 741], "ζ = 1": [106, 106, 115, 115, 153, 153, 155, 155, 158, 158, 192, 192, 201, 201, 232, 232, 264, 264, 412, 412, 437, 437, 461, 461, 469, 469, 515, 515, 532, 532, 562, 562, 571, 571, 599, 599, 605, 605, 683, 683, 731, 731]}, "(ζ, ζ, 0)": {"ζ = 0": [0, 0, 0, 106, 106, 106, 157, 157, 158, 174, 174, 174, 182, 182, 288, 288, 288, 333, 405, 405, 405, 416, 416, 419, 419, 470, 470, 470, 518, 522, 522, 522, 570, 570, 599, 599, 621, 621, 621, 704, 720, 740], "ζ = 1/2*": [76, 103, 115, 115, 124, 141, 143, 152, 159, 166, 175, 186, 199, 220, 248, 249, 254, 295, 414, 426, 428, 431, 436, 447, 461, 466, 489, 499, 532, 546, 549, 553, 553, 567, 598, 604, 612, 614, 659, 696, 722, 739], "ζ = 1": [106, 106, 115, 115, 153, 153, 155, 155, 158, 158, 192, 192, 201, 201, 232, 232, 264, 264, 412, 412, 437, 437, 461, 461, 469, 469, 515, 515, 532, 532, 562, 562, 571, 571, 599, 599, 605, 605, 683, 683, 731, 731]}, "(ζ, ζ, ζ)": {"ζ = 0": [0, 0, 0, 106, 106, 106, 157, 157, 158, 174, 174, 174, 182, 182, 288, 288, 288, 333, 405, 405, 405, 416, 416, 419, 419, 470, 470, 470, 518, 522, 522, 522, 570, 570, 599, 599, 621, 621, 621, 704, 720, 740], "ζ = 1/4*": [52, 52, 105, 112, 115, 115, 152, 152, 162, 162, 166, 176, 201, 201, 270, 272, 272, 316, 410, 410, 418, 422, 422, 442, 442, 463, 481, 481, 529, 529, 531, 541, 566, 566, 600, 600, 618, 618, 639, 701, 722, 741], "ζ = 1/2": [87, 87, 104, 107, 107, 144, 144, 154, 172, 172, 184, 204, 210, 210, 225, 252, 252, 298, 412, 412, 424, 424, 441, 445, 480, 480, 483, 483, 548, 549, 549, 549, 549, 554, 608, 608, 608, 608, 668, 690, 725, 740]}}, "density_of_states": {"bin_width_cm-1": 40, "percent_of_modes": [0, 1, 8, 10, 9, 6, 5, 2, 0, 0, 11, 9, 4, 10, 5, 9, 2, 2, 5]}, "mean_frequency_cm-1": 385, "mean_frequency_by_element_cm-1": {"Sn": 191, "N": 530}, "debye_temperature_of_the_mean_frequency_K": 738, "widest_gap_cm-1": 72, "branch_groups": [{"branches": 18, "range_cm-1": [0, 333], "kinetic_energy_percent": {"Sn": 95}}, {"branches": 16, "range_cm-1": [405, 571], "kinetic_energy_percent": {"N": 96}}, {"branches": 6, "range_cm-1": [598, 704], "kinetic_energy_percent": {"N": 96}}, {"branches": 2, "range_cm-1": [720, 741], "kinetic_energy_percent": {"N": 98}}], "zero_point_energy_meV_per_atom": 71.6, "vibrational_free_energy_meV_per_atom": {"50 K": 71, "100 K": 70, "200 K": 62, "298 K": 47, "600 K": -34, "1000 K": -195}, "vibrational_entropy_J_per_K_mol_atoms": {"50 K": 1.0, "100 K": 4.2, "200 K": 11.4, "298 K": 17.9, "600 K": 32.5, "1000 K": 44.6}, "isochoric_heat_capacity_J_per_K_mol_atoms": {"50 K": 2.6, "100 K": 7.1, "200 K": 14.1, "298 K": 18.3, "600 K": 22.9, "1000 K": 24.2}, "isochoric_specific_heat_at_298_K_J_per_g_K": 0.311, "mean_on_site_force_constant_N_per_m": {"Sn": 320, "N": 244}, "rms_displacement_along_one_axis_at_298_K_Å": {"Sn": 0.056, "N": 0.064}, "rms_displacement_along_one_axis_at_0_K_Å": {"Sn": 0.03, "N": 0.05}}, "ground_state": {"method": "r²SCAN", "program": "dft", "energy_above_hull_meV_per_atom": 89, "magnetic_order": "none"}, "notes_on_the_results": {"notes": ["The optical frequencies at Γ are without the shift of the longitudinal modes, which takes none above the highest.", "The zone's boundary is listed only where a wave doubles the cell. The softest mode there has 89% of its kinetic energy on Sn and 11% on N, and moves the atoms mostly across the wavevector. Sn moves furthest.", "The remaining notes are on the crystal's structure and ground state.", "At its size, the gap in r²SCAN is typically 20 to 40% too narrow, by our tests, and can be under half the real one."]}, "run_times": {"this_property": ["r²SCAN single point (14 atoms, 8×8×8 k-mesh): 16 s on 4 vCPUs (AMD EPYC).", "r²SCAN single point, 14 runs: from 27 s (14 atoms, 8×8×8 k-mesh) to 75 s (28 atoms, 256 k-points) on 16 vCPUs (AMD EPYC), summing to 13 min.", "r²SCAN DFPT permittivity and Born charges with their ground state (14 atoms, 5×5×5 k-mesh, 7×7×7 k-mesh for the density and further k-points of its own for the field's response): 28 s on 4 vCPUs (AMD EPYC 9R05).", "phonopy, phonon spectrum and thermal properties from given force constants (14 atoms): 4 s on 4 vCPUs (Intel Xeon).", "phonopy, phonon density of states from given force constants (14 atoms): 2 s on 4 vCPUs (Intel Xeon).", "phonopy, phonon dispersion from given force constants (14 atoms): 1 s on 4 vCPUs (Intel Xeon).", "Together these used 3.5 vCPU-hours."]}}